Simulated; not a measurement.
{"formula": "Au4InAl", "space_group": "P2_1/m", "property": "band gap", "method": {"name": "HSE06, without phonons or spin–orbit coupling", "program": "dft", "known_error": "In our tests HSE06 closed several narrow gaps, of up to 0.3 eV, and an optical one of 0.75 eV. A zero can also be false where the real crystal has a lower symmetry."}, "structure": {"cell": {"a": 5.49, "b": 5.693, "c": 7.93, "beta": 117.24}, "sites": [["Au", "2e", 0.1626, 0.25, 0.0004], ["Au", "2e", 0.1732, 0.25, 0.3693], ["Au", "4f", 0.3436, 0.0037, 0.7275], ["In", "2e", 0.7622, 0.25, 0.6218], ["Al", "2e", 0.7127, 0.25, 0.0156]], "relaxed_in": "r²SCAN", "starting_structure": "a calculated one from the Alexandria database"}, "values": {"band_gap_eV": 0.0, "band_gap_with_spin_orbit_eV": null}, "ground_state": {"method": "r²SCAN", "program": "dft", "energy_above_hull_meV_per_atom": 60, "band_gap_eV": 0.0, "band_gap_with_spin_orbit_eV": 0.0, "magnetic_order": "none"}, "notes_on_the_results": {"notes": ["HSE06 with spin–orbit coupling wasn't run, since so plain a metal would have no gap with it either.", "The remaining notes are on the crystal's structure and ground state.", "Started from a learned potential's guess instead, DFT relaxes the crystal into another form, with space group P2_1/m and 19.64 Å³ per atom, which is 4 meV per atom lower."]}, "run_times": {"this_property": ["HSE06 single point with band energies (12 atoms, 80 k-points, bands at 12 k-points): 70 s on 16 vCPUs (Intel Xeon)."]}}